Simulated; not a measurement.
{"step": "Ir(C2H4)(acac)* → Ir(C2H4)* + acac*", "abbreviations": {"acac": "acetylacetonate, C5H7O2"}, "face": "Ir(111)", "about": "Part of a network of reactions for the thermal atomic layer deposition of Ir on itself. The slab was cut from the crystal at rev-vdW-DF2's lattice (a = 3.859 Å), and is 11.1 Å thick, with its lowest 67% of atoms held. In rev-vdW-DF2's tests of this slab with Cl, CO and an adatom, a finer k-mesh than the energies' moved an energy of adsorption by up to 0.02 eV (1.0%), a wider cell (where the site was the same) by 0.05 eV (2.3%), and more held layers by 0.06 eV (2.9%), where the percentages are of those energies' mean size.", "method": "Plane-wave PAW DFT in our DFT code. rev-vdW-DF2 made the structures and vibrations, from starts that learned potentials proposed, and r²SCAN+rVV10, optB88-vdW and RPBE are single points on those structures. optB88-vdW is close kin to rev-vdW-DF2, so their agreement shows little, and RPBE has no dispersion, so it binds large fragments too weakly. A star marks what is adsorbed. Each fragment is alone in its cell on a clean face, where a film that grows is crowded and rough. Energies are electronic, with no zero-point energy unless they say so. The slab is Ir150, with its lowest 100 atoms held, in a cell of 1.61 nm² by 30 Å, with a dipole correction. Its k-mesh is 2×2 shifted for structures and 3×3 shifted for energies, which are extrapolated from a Gaussian smearing of 0.2 eV. Each energy had a search for lower electronic states. rev-vdW-DF2's also tested for a magnet, and the other methods have spin only where it found one. Wavenumbers are with the slab held still, so by the reduced mass the stretch of a bond to one of its atoms is too low, by up to about half where that atom is much the lighter. Reactants and products are each at their lowest found, and apart, from runs that aren't among those timed here. Atoms count as bonded within 1.22 times the sum of their covalent radii plus 0.1 Å, and hollows of different stacking aren't told apart.", "search": "The learned potential PET-MAD began 32 scans, and refined the lowest, which it also tried at 24 other places. Another learned potential climbed from 32 copies of the lowest tops. DFT tried 3 of the lowest paths, and a lower one may exist. Moves between sites and conformers are taken to be faster than the step. One calculator jumped between all these structures, which is the likely cause of any warning on its trajectory's energy.", "known_errors": ["Against 15 barriers of small molecules on Ru, Rh, Ir and NiAl, derived from measurements (three are those of functionals that match molecular beams, one of them RPBE), the mean absolute error was 0.41 eV (46% of the mean size) in rev-vdW-DF2, 0.50 (55%) in r²SCAN+rVV10, 0.35 (39%) in optB88-vdW and 0.16 (18%) in RPBE. On average rev-vdW-DF2 put the 7 from the gas 0.56 eV (77%) too low, the 5 splittings on the surface 0.29 eV (31%) too low and the 3 recombinations 0.28 eV (22%) too high. In rev-vdW-DF2, 29 differences between them of over 0.2 eV (0.87 on average) were 58% off, and 86% had the right sign. So rev-vdW-DF2 missed our pass mark (0.2 eV and 25%, with differences under 50% off and 85% right in sign). RPBE met it. Trends between faces are barely tested. No measured case had a halogen, a precursor or a large ligand, or was on Mo or a silicide.", "In all 26 whole reactions that were checked against tabulated enthalpies (of metal halides, carbonyls and RuO₄), all four methods put the way from the gaseous precursor to the film too far uphill, by a mean 1.6 to 1.9 eV a molecule (47% to 57% of the mean size). Their spread doesn't show this error, and how it's shared among the steps is unknown.", "A random 162 steps were searched again on PET-MAD alone, about three times as hard and from another seed. In rev-vdW-DF2 its top was over 0.1 eV lower (about 14% of a typical barrier) in 24, and that much higher in 11. Only 10 of the lower ones were converged saddles that lead to the products, and those were at most 0.5 eV lower.", "As a test of the program alone, VASP made r²SCAN+rVV10 single points on the same structures for 1099 steps of smaller fragments without spin. Its barriers differed from our DFT code's by a mean 0.004 eV (0.6% of their mean size), and by at most 0.03."], "outcome": "On the lowest proposed path DFT found no saddle, and its products relaxed straight back to the reactants. The path may rise further, so the barrier is a lower bound for it. The top is no stationary point: DFT relaxed it with its reacting coordinates held where PET-MAD's path was highest, and with springs on any other bond within the adsorbate that was about to part.", "top_above_the_reactants_eV": {"rev-vdW-DF2": 0.54, "r²SCAN+rVV10": 0.62, "optB88-vdW": 0.45, "RPBE": 0.09, "range": "0.53 eV, 125% of their mean size (0.17 eV without RPBE)"}, "reaction_energy_eV": {"rev-vdW-DF2": 0.0, "r²SCAN+rVV10": 0.02, "optB88-vdW": 0.01, "RPBE": -0.22, "range": "0.24 eV, of values near zero (0.02 eV without RPBE)", "signs": "too near zero to tell"}, "rates": {"about": "By transition-state theory, at kT/h over the highest in free energy of the top and the two sides, with no tunnelling, diffusion or count of equivalent paths. Where two fragments meet, a constant is per site, and is to be multiplied by both coverages. The adsorbate's atoms vibrate harmonically on a rigid slab, with imaginary modes and those under 50 cm⁻¹ raised to that, which understates the entropy of what is loosely bound.", "°C": [200, 300, 400], "forward": {"rev-vdW-DF2_zero_point_change_to_the_top_eV": -0.02, "rev-vdW-DF2_prefactor_over_the_top_at_300_°C_per_s": "8.8e+13", "log10_rate_constant_per_s": {"rev-vdW-DF2": [8.3, 9.4, 10.1], "r²SCAN+rVV10": [7.5, 8.7, 9.5], "optB88-vdW": [9.3, 10.2, 10.8], "RPBE": [13.0, 13.1, 13.1], "range": [5.5, 4.4, 3.6], "range_without_RPBE": [1.8, 1.5, 1.3]}}, "backward": {"rev-vdW-DF2_zero_point_change_to_the_top_eV": -0.02, "rev-vdW-DF2_prefactor_over_the_top_at_300_°C_per_s": "5.2e+13", "log10_rate_constant_per_s": {"rev-vdW-DF2": [8.0, 9.1, 9.8], "r²SCAN+rVV10": [7.5, 8.6, 9.4], "optB88-vdW": [9.2, 10.0, 10.6], "RPBE": [10.4, 10.9, 11.2], "range": [2.9, 2.3, 1.8], "range_without_RPBE": [1.7, 1.4, 1.2]}}}, "in_rev-vdW-DF2": {"apart": {"Ir(C2H4)(acac)*": "Ir to 3 Ir; C to 1 Ir (×2); O to 1 Ir", "Ir(C2H4)*": "Ir to 3 Ir", "acac*": "O to 1 Ir (×2); C to 1 Ir (×2)"}, "along_the_path": {"before": {"eV_against_the_top_on_the_structures_mesh": -0.19, "parting_Ir1–O13_Å": 2.15, "bonded": "Ir to 3 Ir; C to 1 Ir; O to 1 Ir"}, "top": {"eV_against_the_top_on_the_structures_mesh": 0.0, "parting_Ir1–O13_Å": 3.32, "bonded": "Ir to 3 Ir; C to 1 Ir; O to 1 Ir"}}, "at_the_top": {"bonds_to_the_slab_Å": {"Ir1–Ir(s)": [2.44, 2.45, 2.64], "C14–Ir(s)": [2.14], "O21–Ir(s)": [2.12]}, "own_bonds_Å": {"Ir1–C2": 2.12, "Ir1–C5": 2.12, "C2–C5": 1.43, "C8–C12": 1.51, "C12–O13": 1.22, "C12–C14": 1.54, "C14–C16": 1.49, "C16–C17": 1.5, "C16–O21": 1.25}, "bader_charge_e": -0.12, "bader_charges_e": {"Ir1": 0.19, "C2": -0.14, "C5": -0.12, "C8": -0.02, "C12": 0.96, "O13": -1.11, "C14": -0.14, "C16": 0.83, "C17": 0.01, "O21": -1.06}, "work_function_eV": {"clean": 5.75, "with_it": 4.68}, "d_band_centre_of_the_bonded_atoms_when_clean_eV": -2.13, "largest_move_of_a_slab_atom_Å": 0.14, "wavenumbers_cm-1": "100i 26 48 50 72 80 99 110 129 129 132 144 148 177 201 228 274 375 416 464 475 497 552 597 651 668 739 770 834 866 910 916 944 960 978 1004 1043 1122 1155 1175 1181 1245 1327 1334 1389 1396 1403 1409 1425 1452 1509 1646 2898 2943 2948 2963 3011 3014 3017 3035 3053 3088 3107", "structure_Å": "Ir1 0.00 0.00 1.90; C2 -0.25 -0.06 4.00; H3 -1.23 -0.46 4.26; H4 0.61 -0.57 4.45; C5 -0.12 1.29 3.57; H6 -0.99 1.94 3.50; H7 0.84 1.82 3.69; C8 4.92 -2.16 3.25; H9 5.01 -2.49 4.30; H10 5.41 -2.92 2.60; H11 5.44 -1.20 3.15; C12 3.45 -1.99 2.94; O13 2.85 -0.98 3.29; C14 2.70 -3.15 2.26; H15 1.65 -3.01 2.57; C16 3.17 -4.45 2.79; C17 2.82 -4.84 4.20; H18 2.56 -5.91 4.24; H19 1.99 -4.23 4.59; H20 3.70 -4.69 4.85; O21 3.90 -5.26 2.17; Ir(s) -1.47 -0.61 0.05; Ir(s) 1.48 -0.60 0.03; Ir(s) 0.02 1.88 0.04; Ir(s) 2.75 -2.93 0.13; Ir(s) 4.11 -5.29 0.06"}}, "notes": ["Whatever has over nine atoms other than H is in a wider cell than the rest. Each energy is taken against its own cell's clean slab."], "run_times": ["a search for a fragment's poses with the learned potential PET-MAD (171 atoms): 2,432 s on 16 vCPUs (AMD EPYC).", "a search for a step's saddles with the learned potential PET-MAD (171 atoms): 4,952 s on 16 vCPUs (AMD EPYC).", "rev-vdW-DF2 search for a saddle and its ends in our DFT code, with the learned potential PET-MAD choosing the steps, 2 runs (171 atoms): 2,332 to 6,989 s each on 16 vCPUs (AMD EPYC).", "rev-vdW-DF2 relaxation of a slab in our DFT code (150 atoms): 177 s on 16 vCPUs (AMD EPYC).", "a run of our DFT code that needed more memory, 2 runs (150 to 171 atoms): 260 to 338 s each on 16 vCPUs (AMD EPYC).", "rev-vdW-DF2 single point on a slab in our DFT code, with a search for lower electronic states, 2 runs (150 to 171 atoms): 962 to 1,038 s each on 32 vCPUs (AMD EPYC, Intel Xeon).", "r²SCAN+rVV10 single point on a slab in our DFT code, with a search for lower electronic states, 2 runs (150 to 171 atoms): 475 to 1,052 s each on 16 vCPUs (AMD EPYC).", "optB88-vdW single point on a slab in our DFT code, with a search for lower electronic states, 2 runs (150 to 171 atoms): 189 to 433 s each on 16 vCPUs (AMD EPYC).", "RPBE single point on a slab in our DFT code, with a search for lower electronic states, 2 runs (150 to 171 atoms): 123 to 324 s each on 16 vCPUs (AMD EPYC, Intel Xeon).", "rev-vdW-DF2 single point on a slab in our DFT code, with a search for lower electronic states (150 atoms): 111 s on 16 vCPUs (AMD EPYC).", "searches for saddles and their ends with a learned potential, and not DFT (171 atoms): 42 s on one shared H100.", "rev-vdW-DF2 force constants of an adsorbate by finite differences in our DFT code, 4 runs (171 atoms): 2,424 to 3,310 s each on 16 vCPUs (AMD EPYC, Intel Xeon)."]}